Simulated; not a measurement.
{"formula": "BaAl4Sb2O12", "space_group": "I4/m", "property": "effective masses", "method": {"name": "r²SCAN without spin–orbit coupling or phonons, as the bare bands' conductivity masses, averaged over each edge's carriers at 300 K", "program": "The DFT code and BoltzTraP2 26.3.1", "known_error": "In our tests against HSE06 with spin–orbit coupling, r²SCAN's mean masses were 8% off for the electrons of 12 semiconductors and 13% off for the holes of nine, which were mostly too light."}, "notes": ["A carrier's mass is the harmonic mean over directions.", "The distance to the next band is the least at one k-point, among the states within 0.1 eV of the edge.", "The remaining notes are on the crystal's structure and ground state.", "The gap in r²SCAN is typically 20 to 30% too narrow, by our tests."], "values": {"electron_mass_mₑ": 0.47, "electron_masses_by_direction_mₑ": {"in the ab plane": 0.5, "along c": 0.43}, "electron_density_of_states_mass_mₑ": 0.46, "effective_density_of_conduction_states_at_300_K_per_cm3": 7.9e+18, "conduction_bottom_at": "Γ", "distance_to_the_next_conduction_band_eV": 0.92, "hole_mass_mₑ": 2.4, "hole_masses_by_direction_mₑ": {"in the ab plane": 2.3, "along c": 2.7}, "hole_density_of_states_mass_mₑ": 2.3, "effective_density_of_valence_states_at_300_K_per_cm3": 8.8e+19, "valence_top_at": "Γ", "distance_to_the_next_valence_band_eV": 0.26}, "structure": {"cell": {"a": 9.88, "c": 8.784}, "sites": [["Ba", "4e", 0, 0, 0.2153], ["Al", "16i", 0.1499, 0.3341, 0.1654], ["Sb", "8h", 0.1628, 0.6495, 0], ["O", "8h", 0.1495, 0.1997, 0], ["O", "8h", 0.1582, 0.4525, 0], ["O", "16i", 0.0382, 0.6688, 0.1743], ["O", "16i", 0.1564, 0.2024, 0.3315]], "relaxed_in": "r²SCAN", "starting_structure": "a calculated one from the Materials Project"}, "ground_state": {"method": "r²SCAN", "program": "dft", "energy_above_hull_meV_per_atom": 0, "magnetic_order": "none"}, "run_times": {"this_property": ["r²SCAN single point with band energies, 5 runs (38 atoms, 3×3×3 k-mesh): from 10 s (bands at 21 k-points) to 46 s (bands at 320 k-points) on 16 vCPUs (AMD EPYC), summing to 2.2 min.", "r²SCAN single point with band energies (38 atoms, 3×3×3 k-mesh, bands at 3 k-points): 13 s on 4 vCPUs (AMD EPYC).", "BoltzTraP2, band interpolation and Boltzmann transport (38 atoms, 5 bands, 201 irreducible k-points): 6 s on 4 vCPUs (Intel Xeon).", "Together these used 36 vCPU-minutes."]}}